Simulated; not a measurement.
{"formula": "Ba4MnRuO8", "space_group": "Cmmm", "property": "electric field gradients and quadrupole couplings", "method": {"name": "r²SCAN+U (U = 1.7 eV on Mn)", "program": "dft", "known_error": "In our tests on 74 crystals, none a known magnet or with a U, 83 quadrupole couplings lay typically 10% from the measured ones, but small ones can be far off, and in four salts with nearly degenerate d orbitals Fe's Mössbauer splittings were mostly 1.6 to 3 times too large."}, "notes": ["The gradients are for atoms at rest. Vzz is the tensor's principal value of largest size. A coupling is the size of eQVzz/h, for the isotope's tabulated quadrupole moment Q (Stone, IAEA, INDC(NDS)-0833, 2021). A site's number counts its element's sites in the structure's order.", "The gradients are those of the magnetic state, whose order, uneven filling of the orbitals or slight distortion can give a site a gradient or an asymmetry that the structure's symmetry forbids. Where it makes a site's atoms differ, the largest is given. An NQR line leaves out the hyperfine field of that order, which would split it.", "The remaining notes are on the crystal's structure and ground state.", "r²SCAN+U can choose the wrong magnetic order, or give one to a crystal that really has none."], "caution": "The crystal's structure or ground state is in some doubt; see the notes after the results.", "values": {"sites": {"Ba1": {"Vzz_1e21_V_per_m2": 1.75, "asymmetry": 0.57, "isotope": "137Ba", "quadrupole_coupling_size_MHz": 9.98, "highest_NQR_line_MHz": 5.25}, "Ba2": {"Vzz_1e21_V_per_m2": 1.81, "asymmetry": 0.57, "isotope": "137Ba", "quadrupole_coupling_size_MHz": 10.3, "highest_NQR_line_MHz": 5.43}, "Mn": {"Vzz_1e21_V_per_m2": 0.81, "asymmetry": 0.01, "Vzz_axis": "along b (towards a neighbouring O)", "isotope": "55Mn", "quadrupole_coupling_size_MHz": 6.46, "highest_NQR_line_MHz": 1.94}, "Ru": {"Vzz_1e21_V_per_m2": -1.11, "asymmetry": 0.08, "isotope": "101Ru", "quadrupole_coupling_size_MHz": 12.3, "highest_NQR_line_MHz": 3.7}, "O1": {"Vzz_1e21_V_per_m2": 5.77, "asymmetry": 0.0, "isotope": "17O", "quadrupole_coupling_size_MHz": 3.57, "highest_NQR_line_MHz": 1.07}, "O2": {"Vzz_1e21_V_per_m2": 6.13, "asymmetry": 0.01, "isotope": "17O", "quadrupole_coupling_size_MHz": 3.8, "highest_NQR_line_MHz": 1.14}, "O3": {"Vzz_1e21_V_per_m2": 8.21, "asymmetry": 0.11, "isotope": "17O", "quadrupole_coupling_size_MHz": 5.08, "highest_NQR_line_MHz": 1.52}}}, "structure": {"cell": {"a": 5.75, "b": 13.087, "c": 5.748}, "sites": [["Ba", "4i", 0, 0.3557, 0], ["Ba", "4j", 0, 0.1425, 0.5], ["Mn", "2a", 0, 0, 0], ["Ru", "2c", 0.5, 0, 0.5], ["O", "4i", 0, 0.1476, 0], ["O", "4j", 0, 0.3477, 0.5], ["O", "8o", 0.2593, 0, 0.2587]], "relaxed_in": "r²SCAN+U (U = 1.7 eV on Mn)", "starting_structure": "a guess, made by putting other elements into another crystal's structure, and relaxing or resizing it with learned potentials"}, "ground_state": {"method": "r²SCAN+U", "program": "dft", "energy_above_hull_meV_per_atom": 0, "magnetic_order": "antiferromagnetic", "kind_of_order_is_decided_in_this_method": false}, "notes_on_the_results": {"notes": ["By Löwdin's projections, Mn's d orbitals hold 5.05 electrons, and dxy + dx²−y² − (dxz + dyz)/2 − dz² is +0.32, with z along the axis of Vzz. These counts move charge from anions to cations, so they compare only between sites with like neighbours, and to about 0.03 electron. A positive imbalance makes Vzz more positive, but uneven p orbitals, which aren't counted, often outweigh it.", "The remaining notes are on the crystal's structure and ground state.", "The magnetic order is undecided, since the lowest states are too close to rank with confidence.", "The electrons with a U may settle in several states, and this is the lowest that a search found in this cell.", "The crystal has moments on Ru, which has no U, and in our tests on such compounds the gap in r²SCAN+U was typically a third of HSE06's.", "The ground state leaves out spin–orbit coupling, which is strong on Ru, and can change or remove the moments, and with them the order and any gap."]}, "run_times": {"this_property": ["r²SCAN+U single point with electric field gradients (28 atoms, 100 k-points, spin-polarised): 52 s on 16 vCPUs (AMD EPYC).", "r²SCAN+U single point (28 atoms, 100 k-points, spin-polarised): 54 s on 16 vCPUs (AMD EPYC).", "Together these used 28 vCPU-minutes."]}}